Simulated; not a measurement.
{"formula": "GdAgW2O8", "space_group": "C2/m", "property": "band gap", "method": {"name": "HSE06, without phonons or spin–orbit coupling, but for the values that name the coupling", "program": "dft", "known_error": "In our tests on 35 oxides of early transition metals to which it gave over 4 eV, HSE06's gap was always wider than the measured one, mostly an edge of absorption, by 1.0 eV on average."}, "notes": ["The least direct gap is taken within one spin.", "HSE06's band edges were sought on its k-mesh, at points where the ground state's bands lie at or near their edges, and where its own levels pointed to a narrower gap. So a place that symmetry doesn't fix is usually taken from those bands, and is only rough.", "That is with the moments along c, and is only an estimate, since a magnet's band edges may be other states in the two methods.", "Coordinates of k are in the reciprocal axes of the conventional cell.", "The remaining notes are on the crystal's structure and ground state.", "r²SCAN can choose the wrong magnetic order, or give one to a crystal that really has none."], "caution": "The crystal's structure or ground state is in some doubt; see the notes after the results.", "values": {"band_gap_eV": 4.49, "gap_type": "between opposite spins", "valence_top_at": "Γ", "conduction_bottom_at": "zone-boundary point k = (0, 0, 0.5)", "least_direct_gap_eV": 4.51, "least_direct_gap_at": "near k = (0, 0.31, 0)", "band_gap_with_spin_orbit_eV": 4.4}, "structure": {"cell": {"a": 9.979, "b": 10.815, "c": 7.261, "beta": 127.45}, "sites": [["Ag", "4i", 0.187, 0, 0.5151], ["Gd", "4g", 0, 0.1945, 0], ["W", "4h", 0, 0.3344, 0.5], ["W", "4i", 0.293, 0, 0.0301], ["O", "4i", 0.0608, 0, 0.8664], ["O", "4i", 0.4789, 0, 0.6625], ["O", "8j", 0.0495, 0.235, 0.3557], ["O", "8j", 0.173, 0.3718, 0.0901], ["O", "8j", 0.2237, 0.3764, 0.7535]], "relaxed_in": "r²SCAN", "starting_structure": "a calculated one from the Materials Project"}, "ground_state": {"method": "r²SCAN", "program": "dft", "energy_above_hull_meV_per_atom": 0, "band_gap_eV": 3.26, "band_gap_with_spin_orbit_eV": 3.17, "magnetic_order": "ferromagnetic", "kind_of_order_is_decided_in_this_method": false}, "notes_on_the_results": {"notes": ["The valence top is in the minority spin, and the conduction bottom in the other.", "The gap with spin–orbit coupling is HSE06's, less the 0.09 eV that the coupling takes from the gap in r²SCAN on this structure.", "The remaining notes are on the crystal's structure and ground state.", "The magnetic order is undecided, since the lowest states are too close to rank with confidence."]}, "run_times": {"this_property": ["HSE06 single point with band energies (24 atoms, 16 k-points, bands at 4 k-points, spin-polarised): 70 s on 16 vCPUs (Intel Xeon)."]}}